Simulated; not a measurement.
{"material": "amorphous Si₇₁H₂₉ at 2.056 g/cm³", "nominal_atomic_percent": {"H": 29.0, "Si": 71.0}, "how_its_cells_were_made": "Learned potentials (NEPs) cooled 6 melts of about 124 atoms (starting temperature 2100 to 2200 K) at 4.5 to 78 K/ps, at the stated density. Of several coolings of each, the amorphous one of lowest energy was annealed by the learned potential PET-MAD. The amorphous ones were 6 from NEP89. VASP, in r²SCAN+rVV10 without spin, then relaxed each glass's atoms at 0 K. Springs hindered gas molecules from forming while it was hot. The density is an input. So fast a quench leaves far more dangling bonds than a real film has, and the composition may really crystallise or unmix.", "cell": "Number 5 of 6. One cell's values scatter about the glass's.", "atoms_in_the_cell": {"H": 36, "Si": 88}, "structure": {"method": "A learned potential's quench, last relaxed in r²SCAN+rVV10 by our DFT code.", "cubic_cell_side_angstrom": 12.652, "positions_angstrom": {"H": [[2.79, 9.74, 10.59], [8.67, 1.52, 2.32], [2.27, 9.99, 12.64], [3.01, 3.05, 10.25], [8.76, 7.11, 11.23], [3.96, 1.95, 1.54], [5.41, 5.76, 1.35], [6.98, 3.1, 0.04], [3.94, 7.31, 2.04], [7.72, 12.18, 3.17], [4.1, 12.63, 12.4], [1.82, 1.0, 0.79], [2.5, 11.91, 1.8], [11.06, 11.46, 1.65], [5.05, 8.75, 1.02], [6.23, 1.17, 1.53], [1.49, 2.98, 12.31], [6.24, 0.58, 6.93], [3.9, 4.81, 8.97], [3.28, 4.41, 0.63], [6.77, 12.31, 9.08], [4.17, 7.12, 9.49], [3.67, 9.54, 2.87], [5.84, 10.47, 2.44], [8.94, 11.75, 1.88], [4.94, 8.79, 11.01], [6.69, 5.37, 11.91], [11.17, 7.01, 11.31], [6.92, 8.37, 12.26], [11.92, 0.72, 10.85], [3.18, 6.39, 11.91], [6.48, 6.54, 8.86], [7.11, 11.88, 1.08], [6.27, 3.48, 10.37], [3.73, 11.59, 3.53], [2.14, 12.02, 10.81]], "Si": [[2.66, 9.13, 7.14], [6.26, 7.63, 3.71], [9.19, 4.08, 5.59], [10.03, 8.91, 8.87], [0.98, 9.8, 5.7], [7.82, 9.46, 9.3], [5.86, 7.54, 6.06], [3.42, 3.88, 4.37], [11.02, 0.47, 12.01], [5.14, 1.67, 2.41], [9.84, 4.35, 3.37], [12.46, 7.89, 6.42], [8.47, 5.34, 1.72], [6.65, 2.58, 9.24], [5.51, 0.57, 9.49], [12.12, 4.96, 3.42], [9.39, 3.97, 10.9], [10.81, 12.08, 5.4], [4.43, 10.24, 8.13], [1.87, 2.32, 9.62], [11.95, 9.75, 11.89], [0.15, 11.78, 6.53], [10.0, 7.16, 10.39], [6.44, 9.41, 7.36], [11.47, 3.92, 11.92], [10.19, 7.8, 6.84], [7.34, 0.89, 5.96], [9.4, 9.01, 5.09], [0.89, 8.28, 2.18], [4.25, 9.97, 10.44], [12.27, 5.02, 8.89], [3.88, 3.04, 6.47], [0.08, 4.22, 6.81], [12.14, 11.61, 0.63], [8.89, 0.05, 11.13], [3.86, 12.45, 8.1], [9.85, 9.15, 0.15], [7.78, 9.45, 11.68], [5.02, 12.0, 11.41], [0.52, 10.13, 3.49], [8.38, 8.43, 3.15], [4.7, 12.6, 4.0], [10.87, 10.32, 3.9], [0.8, 8.58, 8.45], [2.1, 4.94, 1.37], [6.87, 11.95, 4.36], [5.05, 9.21, 2.43], [11.93, 10.11, 9.54], [1.29, 8.87, 12.65], [12.37, 12.27, 8.72], [9.69, 7.29, 1.56], [0.76, 1.25, 3.76], [7.08, 3.12, 5.44], [12.39, 3.03, 10.0], [1.58, 0.84, 5.88], [1.03, 2.26, 0.88], [1.36, 3.4, 2.98], [7.69, 4.38, 12.4], [2.69, 6.03, 4.74], [9.97, 2.17, 2.65], [5.63, 3.62, 3.6], [6.74, 5.96, 7.51], [7.85, 10.53, 5.91], [9.39, 10.35, 2.11], [8.53, 11.64, 9.1], [7.13, 11.62, 12.28], [8.92, 1.99, 9.81], [11.22, 1.43, 4.44], [10.97, 2.75, 6.38], [6.3, 5.59, 2.54], [1.76, 2.73, 7.31], [3.86, 0.76, 6.0], [3.63, 7.12, 6.52], [9.01, 5.81, 7.12], [2.65, 6.86, 2.6], [1.1, 12.04, 2.28], [1.79, 6.87, 11.63], [9.05, 12.29, 6.93], [0.23, 5.58, 0.12], [9.99, 5.29, 9.11], [1.24, 6.57, 9.44], [0.44, 5.92, 5.31], [3.39, 6.17, 8.64], [11.9, 6.68, 1.91], [1.92, 0.04, 9.49], [10.99, 1.67, 8.58], [5.94, 3.77, 7.34], [11.36, 2.22, 0.78]]}}, "density": {"method": "It's an input.", "g_per_cm3": 2.06}, "pressure": {"method": "The static pressure at that density, in r²SCAN+rVV10 by our DFT code.", "known_error": "It was within 1.5 GPa of VASP's in 19 films. It depends on the quench, and isn't a prediction of a deposited film's stress.", "gpa": 3.8}, "thermal_conductivity": {"method": "Calculated by the harmonic theory of Allen and Feldman, in r²SCAN+rVV10 without spin, by our plane-wave PAW DFT code. That relaxed the cell's atoms again at its volume, to 0.003 eV/Å, and found its force constants by perturbation theory, at 500 eV and the k-point (¼, ¼, ¼). They were interpolated to 4×4×4 wavevectors. The long-ranged forces of the Born charges are left out in this cell, where the filled and empty levels at that k-point, which may be a defect's, lie within 0.5 eV, and the levels there are smeared by 0.05 eV. A mode's diffusivity sums its couplings to the others by the heat flux, and we gave that sum's delta function a Gaussian's standard deviation of 1.2 meV, which is four spacings of the lower half of the modes. The modes have Bose–Einstein statistics, and the structure is frozen at every temperature. Anharmonicity, the long free paths of sound waves, any electrons' heat and a film's interfaces are left out.", "known_error": "It failed its check, and can read far too low. For 17 films of silicon nitride, silicon and carbon at room temperature, it gave a median 0.7 of the measured value, and 0.4 to 1.0 for eight in ten. It told them apart no better than one constant does. Hydrogenated silicon came out at a third of the measured value, and a bulk diamond-like carbon at under a tenth. Three carbon films read 0.8 to 1.5 at room temperature, and 0.4 to 0.9 at 100 K.", "at_300_k_w_per_m_k": 0.537, "along_x_y_and_z_at_300_k_w_per_m_k": [0.51, 0.579, 0.521], "by_temperature_w_per_m_k": {"100 K": 0.328, "150 K": 0.421, "200 K": 0.478, "250 K": 0.513, "300 K": 0.537, "400 K": 0.563, "500 K": 0.577, "600 K": 0.585}}, "run_times": ["r²SCAN+rVV10 relaxation, perturbation theory and Allen–Feldman sums in our DFT code (124 atoms): 1,956 s on 16 vCPUs (AMD EPYC)."]}